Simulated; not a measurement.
{"formula": "Ti3Ni2Pd2P4", "space_group": "Pm", "property": "optical response and colour of a metal", "method": {"name": "r²SCAN", "program": "dft", "known_error": "In our tests on 21 metals, its reflectance near 633 nm missed the measured one by 4 percentage points in the median, but by 19 to 28 in copper, TiN and AuAl₂, and in an earlier test by 38 in VN."}, "notes": ["The spectrum is that of independent particles, without local fields or spin–orbit coupling. The free electrons' damping isn't calculated, but taken as 0.1 eV. The transitions between bands are smeared by 0.1 eV, and their lifetimes, which would smooth peaks and dips, are left out.", "A reflectance is a flat surface's at normal incidence, and the colour is that of its mirror reflection in daylight. They and ε are means over polarisations. The film is free-standing and has that mean ε, and the sunlight is AM1.5G. The sphere is far smaller than the wavelength, and a value for a range is a mean over photon energy."], "caution": "Some of these results are doubtful; see the notes after them.", "structure": {"cell": {"a": 6.185, "b": 3.621, "c": 6.987, "beta": 90.23}, "sites": [["Ti", "1a", 0, 0, 0], ["Ti", "1a", 0.5001, 0, 0.1471], ["Ti", "1b", 0.0606, 0.5, 0.6273], ["Ni", "1a", 0.8974, 0, 0.3712], ["Ni", "1b", 0.156, 0.5, 0.2565], ["Pd", "1a", 0.3874, 0, 0.7401], ["Pd", "1b", 0.6852, 0.5, 0.8777], ["P", "1a", 0.2696, 0, 0.4215], ["P", "1a", 0.7893, 0, 0.6749], ["P", "1b", 0.2793, 0.5, 0.9545], ["P", "1b", 0.7844, 0.5, 0.2131]], "relaxed_in": "r²SCAN", "starting_structure": "a calculated one from the Open Quantum Materials Database"}, "values": {"unscreened_plasma_energy_of_free_electrons_eV": null, "polarisation_of_plasmon_and_onset": "none, as they are those of the mean ε", "lowest_plasmon_eV": null, "interband_onset_eV": null, "reflectance_percent": {"450 nm": 50, "550 nm": 51, "633 nm": 52, "650 nm": 52}, "permittivity_at_633_nm": {"ε1": 3.6, "ε2": 22}, "interband_ε2": {"0.5 eV": 23, "0.75 eV": 37, "1 eV": 38, "1.25 eV": 34, "1.5 eV": 27, "2 eV": 21, "3 eV": 14, "5 eV": 7.4}, "colour_CIELAB": {"L*": 77, "a*": 0, "b*": 1, "C*": 1}, "sunlight_absorbed_by_an_opaque_piece_percent": 46, "daylight_through_a_10_nm_film_percent": 23, "width_of_hyperbolic_range_eV": 0.0, "absorption_of_a_small_sphere_in_water_um2_per_um3": {"400 to 700 nm": 14, "700 to 1350 nm": 4.1}, "mean_interband_ε2_from_800_to_2500_nm": 33}, "ground_state": {"method": "r²SCAN", "program": "dft", "energy_above_hull_meV_per_atom": 26, "magnetic_order": "none"}, "notes_on_the_results": {"notes": ["In this method it is a semimetal, whose few free carriers depend on how the Fermi level is smeared. Their plasma energy comes out about 1.1 eV (1.4 at 25° from a, 1.1 along b and 1.0 at 25° from c), which is too rough to count as a value, and the plasmon gets none either.", "Up to 8 eV, the mean ε₂ of the transitions between bands has a local peak of 41 at 0.9 eV. It is already over 1 at 0.3 eV, the lowest energy that is looked at, so no onset is given.", "At 633 nm, by axis, ε is 2.0 + 27i at 27° from c, 2.1 + 21i along b and 6.8 + 17i at 27° from a. Depending on the polarisation, the reflectance runs from 46 to 57%, a contrast of 12 points by the unrounded values.", "The absorption of a small sphere of it in water has no strong, clear peak between 0.5 and 5 eV, but rises to 54 μm² per μm³ by 5 eV. The sphere's plasmon needs ε₁ near −3.5 and a small ε₂.", "From 6.11 eV to 8 eV, the highest that is looked at, ε₁ is negative for one polarisation and positive for another, and that is the widest of several such stretches. But to count as hyperbolic it has to be larger in size than ε₂ in both, and no such range is 0.05 eV wide. Within that stretch it comes nearest at 6.32 eV, where ε is −0.94 + 6.7i at 14° from c and 0.78 + 6.6i along b."]}, "run_times": {"this_property": ["r²SCAN single point with independent-particle optics (11 atoms, 378 k-points, 149 bands, k·p interpolation between the k-points): 83 s on 16 vCPUs (AMD EPYC)."]}}